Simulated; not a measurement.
{"formula": "PbC2O4·2H2O", "space_group": "Pnma", "property": "Bader charges", "method": {"name": "r²SCAN+rVV10, with Bader's analysis of the density", "program": "our DFT code", "known_error": "In our tests on over 100 crystals, our DFT code's and VASP's mean charges of an element differed by 0.01 e in the median, and by about 0.3 e at most, in perchlorates, where our DFT code's match a calculation with all the electrons."}, "notes": ["Sites are numbered by element in the order of the structure's list, and are given only where an element's atoms differ by 0.05 e or more.", "A Bader charge is not an oxidation state: in a salt it's usually smaller, and in an alloy it also counts how the atoms share the space.", "Our own script averages the atoms' charges, and gives any maximum of the density on a bond between two like atoms of a non-metal or metalloid to those atoms.", "The values leave out spin–orbit coupling.", "The remaining notes are on the crystal's structure and ground state.", "The gap in r²SCAN+rVV10 is typically 20 to 30% too narrow, by our tests."], "structure": {"cell": {"a": 9.454, "b": 7.719, "c": 7.426}, "sites": [["Pb", "4c", 0.099, 0.25, 0.0443], ["H", "8d", 0.1034, 0.6515, 0.672], ["H", "8d", 0.1645, 0.1494, 0.4564], ["C", "8d", 0.1304, 0.6493, 0.2744], ["O", "4c", 0.1154, 0.25, 0.5052], ["O", "4c", 0.3627, 0.25, 0.2405], ["O", "8d", 0.0486, 0.5746, 0.1655], ["O", "8d", 0.2105, 0.5737, 0.3833]], "relaxed_in": "r²SCAN+rVV10", "starting_structure": "a calculated one from the Materials Project"}, "values": {"mean_charges_e": {"Pb": 1.53, "H": 0.61, "C": 1.76, "O": -1.25}, "charges_of_unlike_sites_e": {"O1": -1.25, "O2": -1.18, "O3": -1.26, "O4": -1.26}, "mean_basin_volumes_Å3": {"Pb": 20.7, "H": 2.3, "C": 4.6, "O": 16.0}}, "ground_state": {"method": "r²SCAN+rVV10", "program": "our DFT code", "energy_above_hull_meV_per_atom": 55, "magnetic_order": "none"}, "run_times": {"this_property": ["Our DFT code, r²SCAN+rVV10 single point with Bader charges (52 atoms, 72 k-points): 24 s on 16 vCPUs (AMD EPYC)."]}}